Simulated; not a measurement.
{"formula": "Tl3PuBr6", "space_group": "P2_1/c", "property": "magnetic ground state among collinear orders", "method": {"name": "r²SCAN+U (U = 1 eV on Pu)", "program": "dft", "known_error": "Our tests don't give its error for the magnetic order of a compound of Np or Pu, and it can choose the wrong order, or give one to a crystal that really has none."}, "notes": ["The moments are spins alone, and a site's is that within a sphere whose radius is about 0.4 of its atom's shortest bond.", "The values with spin–orbit coupling rest on a further run, with no atom moved and the spins started along c. All the others leave it out. A small change in an actinide's spin doesn't show that the coupling matters little.", "The moments on plutonium are the spins alone, without the orbital moment, which opposes the spin and is usually as large or larger. The real moments on plutonium, and their order, may be quite different, or they may vanish. With five 5f electrons plutonium's real moment is about 1 μB at most, and with six it is zero, so a larger spin here doesn't mean a larger real moment.", "With spin–orbit coupling a gap in r²SCAN+U is usually too narrow, so it needn't be nearer the real one than the gap without."], "caution": "Some of these results are doubtful; see the notes after them.", "values": {"magnetic_order": "ferromagnetic", "kind_of_order_is_decided_in_this_method": false, "net_moment_μB_per_formula_unit": 5.0, "magnetisation_T": 0.16, "site_moments_μB": {"Pu": 4.81}, "with_spin_orbit": {"sizes_of_spin_moments_μB": {"Pu": 4.64}, "net_spin_moment_μB_per_formula_unit": 4.85}, "without_it_on_the_same_k_points": {"sizes_of_spin_moments_μB": {"Pu": 4.81}, "net_spin_moment_μB_per_formula_unit": 5.0}, "list_of_orders": [{"order": "parallel spins", "energy_meV_per_magnetic_atom": 0}, {"order": "spins opposed in none of the Pu–Pu pairs at 7.69 Å and half at 7.82 Å", "energy_meV_per_magnetic_atom": 0.0}, {"order": "spins opposed in all of the Pu–Pu pairs at 7.69 Å and none at 7.82 Å", "energy_meV_per_magnetic_atom": 0.0}, {"order": "spins opposed in all of the Pu–Pu pairs at 7.69 Å and half at 7.82 Å", "energy_meV_per_magnetic_atom": 0.1}]}, "structure": {"cell": {"a": 7.689, "b": 8.678, "c": 13.004, "beta": 121.04}, "sites": [["Tl", "2a", 0, 0, 0], ["Tl", "4e", 0.1963, 0.091, 0.7358], ["Pu", "2d", 0.5, 0, 0.5], ["Br", "4e", 0.1393, 0.1637, 0.4511], ["Br", "4e", 0.2658, 0.7168, 0.4192], ["Br", "4e", 0.415, 0.0653, 0.2615]], "relaxed_in": "r²SCAN+U (U = 1 eV on Pu)", "starting_structure": "a calculated one from the Alexandria database"}, "ground_state": {"method": "r²SCAN+U", "program": "dft", "energy_above_hull_meV_per_atom": 22}, "notes_on_the_results": {"notes": ["By their coarse meshes of k-points, the list's energies can be several meV off.", "The magnetic order is undecided, since the lowest states are too close to rank with confidence. One of them has opposed spins and no net moment, and the values are for another. The spins lie 7.7 Å or more apart and hardly couple, so they would be paramagnetic at all but the lowest temperatures.", "This is the lowest state found from six collinear starts. The list's distances and energies, per Pu, are from rougher runs with fewer k-points, on the structure relaxed from parallel spins. The list leaves out further states, from +0.1 up.", "The electrons with a U may settle in several states, and this is the lowest that a search found in this cell."]}}